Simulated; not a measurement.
{"formula": "K2NaGaSb2", "space_group": "Ibam", "property": "effective masses", "method": {"name": "r²SCAN+rVV10 without spin–orbit coupling or phonons, as the bare bands' conductivity masses, averaged over each edge's carriers at 300 K", "program": "The DFT code and BoltzTraP2 26.3.1", "known_error": "In our tests against HSE06 with spin–orbit coupling, r²SCAN's mean masses were 8% off for the electrons of 12 semiconductors and 13% off for the holes of nine, which were mostly too light."}, "notes": ["A carrier's mass is the harmonic mean over directions.", "The distance to the next band is the least at one k-point, among the states within 0.1 eV of the edge.", "Spin–orbit coupling on its heavy atoms can change the masses markedly.", "Coordinates of k are in the reciprocal axes of the conventional cell.", "The remaining notes are on the crystal's structure and ground state.", "Without spin–orbit coupling, a narrow gap in r²SCAN+rVV10 of a compound of Sb, Te, Hg or Tl can be too wide as well as too narrow.", "With spin–orbit coupling a gap in r²SCAN+rVV10 is usually too narrow, so it needn't be nearer the real one than the gap without."], "values": {"electron_mass_mₑ": 0.88, "electron_masses_by_direction_mₑ": {"along a": 0.55, "along b": 0.91, "along c": 2.0}, "electron_density_of_states_mass_mₑ": 1.5, "effective_density_of_conduction_states_at_300_K_per_cm3": 4.5e+19, "conduction_bottom_at": "near k = (0, 1, 0.17)", "distance_to_the_next_conduction_band_eV": 1.2, "hole_mass_mₑ": 0.94, "hole_masses_by_direction_mₑ": {"along a": 0.44, "along c": 1.2, "along b": 9.6}, "hole_density_of_states_mass_mₑ": 1.4, "effective_density_of_valence_states_at_300_K_per_cm3": 4.1e+19, "valence_top_at": "Γ", "distance_to_the_next_valence_band_eV": 0.08}, "structure": {"cell": {"a": 7.013, "b": 15.556, "c": 7.021}, "sites": [["K", "8j", 0.2366, 0.1689, 0], ["Na", "4a", 0, 0, 0.25], ["Ga", "4b", 0.5, 0, 0.25], ["Sb", "8j", 0.2064, 0.4007, 0]], "relaxed_in": "r²SCAN+rVV10", "starting_structure": "a calculated one from the Open Quantum Materials Database"}, "ground_state": {"method": "r²SCAN+rVV10", "program": "dft", "energy_above_hull_meV_per_atom": 0, "magnetic_order": "none"}, "run_times": {"this_property": ["r²SCAN+rVV10 single point with band energies, 6 runs (12 atoms, 64 k-points): from 6 s (bands at 32 k-points) to 41 s (bands at 262 k-points) on 16 vCPUs, summing to 2.0 min.", "r²SCAN+rVV10 single point with band energies (12 atoms, 64 k-points, bands at 1 k-point): 13 s on 4 vCPUs (Intel Xeon).", "BoltzTraP2, band interpolation and Boltzmann transport (12 atoms, 5 bands, 570 irreducible k-points): 10 s on 4 vCPUs (AMD EPYC).", "Together these used 34 vCPU-minutes."]}}